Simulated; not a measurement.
{"formula": "PbTi3O7", "space_group": "P2_1/m", "property": "point defect", "of": {"defect": "Pb on Ti's site", "site": ["Ti", "2e", 0.5516, 0.25, 0.8986]}, "method": {"name": "HSE06 supercell at one k-point, with the atoms held where r²SCAN left them after a search in PBEsol, and corrected for its size", "program": "VASP 6.6.1, with our DFT code for the band gap and the permittivities, and pydefect 0.10.1 for the correction", "known_error": "This sort of defect wasn't checked systematically, but donors' levels deeper than 0.1 eV were 0.3 eV from measured ones on average, and anion vacancies' 0.5 eV."}, "notes": ["VASP then ran HSE06 on four of the defect's structures and on the perfect cell, with the atoms held. Those are the states that were stable in r²SCAN or might become so, and the hybrid hasn't tested any other charge. The valence-band top is the perfect cell's highest level, moved by r²SCAN's step from its k-point to the true top, and the gap of 3.3 eV is HSE06's by our DFT code. These values leave out spin–orbit coupling, which hardly changes the ground state's gap.", "An electron that might trap itself beside it wasn't sought. Only the nearest neighbours are listed, so longer bonds may be left out.", "In such a compound of Pb and Ti, HSE06's gap may be too wide as well as too narrow, and the levels' depths err with it.", "The remaining notes are on the crystal's structure and ground state.", "The gap in r²SCAN is typically 20 to 30% too narrow, by our tests."], "caution": "Some of these results are doubtful; see the notes after them.", "values": {"host_band_gap_eV": 3.31, "stable_charges": null, "transition_levels": [{"charges": "+1/0", "above_valence_band_eV": null, "below_conduction_band_eV": null}, {"charges": "0/-2", "above_valence_band_eV": 2.35, "below_conduction_band_eV": 0.96}]}, "structure": {"cell": {"a": 6.608, "b": 3.805, "c": 10.756, "beta": 98.2}, "sites": [["Pb", "2e", 0.0043, 0.25, 0.1503], ["Ti", "2e", 0.2537, 0.25, 0.6553], ["Ti", "2e", 0.5516, 0.25, 0.8986], ["Ti", "2e", 0.6942, 0.25, 0.5653], ["O", "2e", 0.2505, 0.25, 0.8237], ["O", "2e", 0.3556, 0.25, 0.4788], ["O", "2e", 0.4739, 0.25, 0.0732], ["O", "2e", 0.566, 0.25, 0.7143], ["O", "2e", 0.7444, 0.25, 0.383], ["O", "2e", 0.8324, 0.25, 0.9443], ["O", "2e", 0.9552, 0.25, 0.6291]], "relaxed_in": "r²SCAN", "starting_structure": "a calculated one from the Materials Project"}, "ground_state": {"method": "r²SCAN", "program": "our DFT code", "energy_above_hull_meV_per_atom": 0, "magnetic_order": "none"}, "notes_on_the_results": {"notes": ["Charges from +2 to −2 were calculated, in a supercell of 88 atoms whose images lie 10.1 Å apart. There, at one mean-value k-point, away from Γ, VASP relaxed 18 defect structures with PBEsol, and then, with r²SCAN, the best at each charge that the defect held. A relaxation stops, often at its first step in the second functional, once it is predicted to gain under 4 meV more in the first or 8 meV in the second, and that gain is counted. One that runs out of steps may have up to 50 meV left. The size correction (after Kumagai and Oba) uses a static permittivity of 32 to 65 by axis. Of three sites it is on the one that is lowest at a charge of 0, by 0.08 and 0.13 eV in PBEsol. Its other charges were started only there, and on another site its levels may differ.", "The study in r²SCAN has these doubts. A separate search, for the crystal's doping limits, found this defect lower, with a formation energy at the valence-band top of 5.96 eV at a charge of −2, though perhaps on another site. So a stable charge or a level may be missing or wrong here. A hole traps itself beside it by 0.49 eV, and in the perfect crystal by 0.41 eV, so the defect hardly binds it, and the energy and levels at a charge of +1 aren't counted. The hybrid ran only on its structures, so a level beside a charge of +1 isn't settled here either.", "As the Fermi level rises through the gap, the defect's charge seems to go from +1 to 0, then −2. (+1/0) isn't settled, and came out 0.43 eV above the valence-band top and 2.88 eV below the conduction-band bottom. (0/−2) lies 2.35 eV above the valence-band top and 0.96 eV below the conduction-band bottom. It takes more than one electron at once (negative U), and there the charge −1 lies 0.28 eV higher.", "Counting from the valence-band top, the study from r²SCAN's energies, in the same gap, has (+1/0) at 0.49 eV; (0/−2) at 2.23 eV. That study's energy at a charge of +1 isn't plain r²SCAN's, whose self-interaction tends to spread a carrier. The trapped hole's energy is taken from its orbital, as calculated in the same structure without that carrier. Not all of that study's levels are settled.", "At a charge of 0, it has 6 O at 2.06 to 2.24 Å, where Ti had 6 O at 1.85 to 2.04 Å. At a charge of +1, with one unpaired electron and 72% of the atoms' spin on one Pb and three O, it has 6 O at 2.08 to 2.24 Å, where Ti had 6 O at 1.85 to 2.04 Å. At a charge of −2, it has 6 O at 2.24 to 2.54 Å, where Ti had 6 O at 1.85 to 2.04 Å, and lies 0.4 Å off the site, and one O atom has moved 0.8 Å away from the defect's site.", "With self-interaction taken out, the study in r²SCAN traps a hole 0.49 eV from the valence-band top, at a charge of +1. Methods can differ by half an eV or more on such a carrier, even on one structure."]}, "run_times": {"this_property": ["Our DFT code, r²SCAN single point (22 atoms, 36 k-points): 9 s on 4 vCPUs (AMD EPYC).", "Our DFT code, HSE06 single point with band energies (22 atoms, 36 k-points, bands at 5 k-points): 2.2 min on 16 vCPUs (AMD EPYC).", "Our DFT code, r²SCAN single point with band energies (22 atoms, 80 k-points, bands at 4 k-points): 13 s on 4 vCPUs (AMD EPYC).", "Our DFT code, r²SCAN DFPT Γ-point phonons, permittivity and Born charges with their ground state (22 atoms, 60 k-points, further k-points of its own for the field's response): 64 s on 16 vCPUs (AMD EPYC).", "pydefect, finite-size charge corrections, 28 runs: 2 to 7 s each on 4 vCPUs, summing to 91 s.", "Its runs, timed or not, include those on the perfect crystal, and the semilocal search for the defect's structures."]}}